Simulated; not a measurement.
{"formula": "CaScGa", "space_group": "Pnma", "property": "spin–orbit splittings at the band edges", "method": {"name": "r²SCAN with spin–orbit coupling", "program": "dft", "known_error": "In our tests on 11 semiconductors with no atom heavier than tellurium, r²SCAN's split-off energies were typically 5% under the measured ones (in Carrier and Wei, arXiv:cond-mat/0403409), while its gaps are usually too narrow, and its spin splittings have had only one test against measurement (Sakano et al., arXiv:1205.3005)."}, "notes": ["The bands, and so the gap, were made self-consistent with spin–orbit coupling, with no atom moved.", "The crystal has an inversion, which with time reversal keeps every level twofold, so no band's spins are split.", "Coordinates of k are in the reciprocal axes of the conventional cell.", "The remaining notes are on the crystal's structure and ground state.", "In an intermetallic compound, boride, carbide or silicide of a transition metal, the gap in r²SCAN can be too wide as well as too narrow."], "values": {"r²SCAN_gap_without_the_coupling_eV": 0.29, "r²SCAN_gap_with_the_coupling_eV": 0.29, "valence_top_at": "near k = (0, 0.17, 0.42)", "conduction_bottom_at": "near k = (0.15, 0, 0)", "valence_spin_splitting_meV": 0, "valence_spin_splitting_coefficient_α_eV_Å": 0, "conduction_spin_splitting_meV": 0, "conduction_spin_splitting_coefficient_α_eV_Å": 0}, "structure": {"cell": {"a": 7.675, "b": 4.739, "c": 8.21}, "sites": [["Ca", "4c", 0.0169, 0.25, 0.1831], ["Sc", "4c", 0.1511, 0.25, 0.5801], ["Ga", "4c", 0.2866, 0.25, 0.9026]], "relaxed_in": "r²SCAN", "starting_structure": "a calculated one from the Alexandria database"}, "ground_state": {"method": "r²SCAN", "program": "dft", "energy_above_hull_meV_per_atom": 32, "magnetic_order": "none"}, "notes_on_the_results": {"notes": ["Without the coupling, neither edge is a threefold level that lies clear of the other bands, so no split-off energy is given."]}, "run_times": {"this_property": ["r²SCAN+SOC single point with band energies (12 atoms, 54 k-points, with a search for the band edges over many further k-points): 15 s on 16 vCPUs (AMD EPYC)."]}}